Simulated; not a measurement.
{"molecule": "Co(vtms)(CO)(NO)", "what": "The cross section and rate for the ionisation of carbonyl(nitrosyl)(vinyltrimethylsilane)cobalt by electrons, with its polarisability, in the gas", "formula": "C6H12CoNO2Si", "ligands": {"vtms": "vinyltrimethylsilane", "CO": "carbonyl", "NO": "nitrosyl"}, "about": "Each species is calculated as one molecule in vacuum, in its lowest form found. Molecules are chosen to fill series, and some have never been made.", "series": ["The ions of Co(CO)(NO)L (L neutral), in the gas"], "method": {"structure": "The lowest form found of the neutral, a singlet, from starts that the learned potential OrbMol-v2 proposed. It was relaxed in ωB97X-D3(BJ), in PySCF.", "cross_section": "The binary-encounter-Bethe (BEB) model of Kim and Rudd (Phys. Rev. A 50, 3954), a formula with no fitted constant, on the binding and kinetic energies of Hartree–Fock orbitals from PySCF 2.15.1. Those are in def2-TZVP. The level with the largest share (41%) of the orbital that ωB97X-D3(BJ)'s ion lacks is moved to ωB97M-V's vertical ionisation energy, as is any that lies above that, and the others keep Hartree–Fock's energies, which are often too deep. The rates depend strongly on those levels, so they're rougher than the peak. It's the total over all the ions that a collision gives, but leaves out excitation followed by autoionisation. Orbitals of like energies are listed together. Atoms beyond Ne have that basis uncontracted, and SBKJC core potentials, after Huo and Kim (Chem. Phys. Lett. 319, 576). Ionisation from those cores is left out.", "on_G₀W₀'s_levels": "The same sum, on ωB97X-D3(BJ)'s orbitals in that basis, with their binding energies from PySCF's G₀W₀ (density-fitted, by analytic continuation), and with no level moved. Each estimates a band of the photoelectron spectrum, without spin–orbit coupling, though beyond about 20 eV a real band often breaks up into satellites. Levels that DFT puts deeper than 40 eV only keep DFT's energies, and are marked so. A level's make-up is Löwdin's, in the free atoms' orbitals. Each spin has levels of its own, which only roughly stand for the ion's multiplets.", "dipole_and_polarisability": "ωB97M-V without its VV10 term, in PySCF, with all electrons in x2c-TZVPPall and diffuse functions. The polarisability is the electronic part alone, from the dipole in small static fields."}, "checks_against_measurements": ["On 1 measured peak cross section of a transition metal's compound, BEB on Hartree–Fock's levels is off by 0.30 Å² (2.0%), but that is too few to judge. BEB on G₀W₀'s levels is off by 9.7%.", "The rates, and the cross sections away from the peak, aren't checked.", "On 23 measured first photoelectron bands of transition metals' compounds (mostly closed shells), G₀W₀ is off by a mean of 0.25 eV (2.6%) and at most 0.7 eV, which passes the limit of 5% that was set beforehand. Their deeper levels aren't checked.", "On 16 measured polarisabilities (of hydrides, halides, three metallocenes and OsO4), ωB97M-V is off by a mean of 0.31 Å³ (3.6%), which passes the limit of 6% that was set beforehand, as do its trends. It had no case like this one, so this counts as unchecked."], "doubts": ["Some of these results are doubtful; see the notes after them."], "vertical_ionisation_energy_eV": {"ωB97M-V": 7.21, "PBE0-D3(BJ)": 7.25, "r²SCAN-D4": 7.42, "B2GP-PLYP-D3(BJ)": 7.78}, "Hartree–Fock_orbitals_[binding_eV,kinetic_eV,electrons]": [[7.9, 61.5, 1], [9.3, 66.6, 2], [10.9, 33.6, 1], [11.3, 38.0, 1], [11.9, 30.8, 4], [12.0, 40.7, 1], [12.5, 42.2, 1], [13.8, 86.7, 2], [14.2, 134.4, 2, "moved to the ionisation energy"], [14.4, 29.8, 1], [14.4, 151.4, 1], [14.5, 55.5, 1], [14.7, 33.7, 2], [14.7, 47.6, 1], [14.8, 30.4, 1], [15.0, 37.8, 3], [15.2, 29.3, 1], [15.2, 134.1, 2], [15.6, 32.5, 1], [15.6, 50.4, 1], [15.6, 64.5, 1], [15.9, 38.7, 1], [16.2, 55.1, 1], [16.7, 71.5, 1], [17.1, 118.7, 1], [17.2, 56.8, 1], [18.0, 26.2, 1], [18.0, 55.6, 2], [18.1, 59.7, 2], [18.4, 80.7, 1], [18.7, 59.2, 3], [19.0, 75.5, 1], [19.2, 110.2, 1], [19.4, 85.2, 1], [21.7, 39.9, 1], [22.2, 34.7, 1], [22.8, 69.6, 2], [24.8, 72.7, 2], [25.0, 35.5, 2], [25.2, 32.8, 2], [26.3, 29.4, 2], [28.6, 37.7, 2], [40.6, 74.9, 2], [41.8, 77.9, 2], [78.7, 114.4, 1], [81.2, 114.8, 3], [83.4, 115.3, 2], [124.7, 60.5, 2], [306.0, 435.9, 12], [425.0, 602.0, 2], [561.6, 794.5, 4]], "BEB_cross_section_Å²": {"8 eV": 0.0819, "10 eV": 0.488, "12 eV": 1.11, "15 eV": 2.89, "20 eV": 7.31, "30 eV": 14.7, "50 eV": 21.6, "70 eV": 23.7, "100 eV": 23.8, "200 eV": 20.0, "500 eV": 12.3, "1000 eV": 7.65}, "its_peak": {"eV": 86, "Å²": 24.0}, "BEB_rate_coefficient_for_Maxwellian_electrons_m³_per_s": {"kT = 2 eV": {"with_the_methods'_highest_and_lowest_ionisation_energies": [6.3e-16]}, "kT = 3 eV": {"with_the_methods'_highest_and_lowest_ionisation_energies": [4.4e-15]}, "kT = 5 eV": {"with_the_methods'_highest_and_lowest_ionisation_energies": [2.7e-14]}}, "on_G₀W₀'s_levels": {"G₀W₀_levels_[binding_eV,kinetic_eV,electrons,make-up]": [[8.0, 100.8, 2, "33% Co 3d, 27% N 2p"], [8.0, 156.4, 1, "69% Co 3d"], [8.3, 143.9, 2, "64% Co 3d"], [8.8, 116.5, 1, "40% Co 3d, 36% C 2p"], [8.9, 147.5, 1, "63% Co 3d, 26% C 2p"], [9.1, 164.1, 2, "71% Co 3d"], [10.5, 129.5, 2, "52% Co 3d, 25% C 2p"], [10.6, 38.2, 1, "72% C 2p"], [10.8, 49.8, 1, "61% C 2p"], [11.0, 30.4, 1, "68% C 2p"], [11.0, 40.2, 2, "61% C 2p"], [11.4, 81.0, 1, "58% C 2p, 28% Co 3d"], [11.5, 39.9, 1, "76% C 2p"], [13.7, 27.9, 4, "58% C 2p, 38% H 1s"], [13.9, 26.8, 2, "60% C 2p, 36% H 1s"], [13.9, 29.5, 2, "57% C 2p, 36% H 1s"], [14.3, 25.9, 4, "58% C 2p, 33% H 1s"], [14.7, 26.8, 2, "60% C 2p, 26% H 1s"], [14.7, 60.1, 1, "46% O 2p, 41% N 2p"], [15.0, 44.7, 1, "37% O 2p, 28% N 2p"], [15.3, 41.2, 1, "47% C 2p"], [15.4, 30.3, 1, "63% C 2p"], [15.4, 58.6, 1, "29% C 2p, 26% C 2s"], [15.5, 69.5, 1, "36% O 2p, 25% C 2p"], [16.0, 56.3, 4, "61% O 2p, 29% C 2p"], [16.3, 56.0, 2, "54% O 2p, 41% N 2p"], [16.3, 71.0, 1, "42% O 2p"], [16.4, 23.4, 1, "64% C 2p"], [16.4, 25.9, 1, "63% C 2p"], [17.0, 71.1, 1, "44% O 2p, 23% N 2p"], [19.1, 69.3, 2, "48% O 2p, 22% C 2s"], [19.3, 35.3, 2, "35% C 2s, 28% H 1s"], [20.6, 75.3, 1, "37% N 2s, 21% O 2s"], [22.1, 33.9, 4, "51% C 2s, 37% H 1s"], [22.2, 75.5, 1, "39% N 2s, 21% O 2s"], [23.0, 29.5, 2, "49% C 2s, 32% H 1s"], [24.4, 38.2, 2, "62% C 2s"], [34.9, 77.8, 3, "54% O 2s"], [35.7, 77.2, 1, "49% O 2s, 26% N 2s"], [67.5, 113.8, 3, "99% Co 3p", "DFT's"], [69.3, 114.8, 2, "100% Co 3p", "DFT's"], [70.6, 114.8, 1, "99% Co 3p", "DFT's"], [105.6, 60.0, 1, "97% Co 3s", "DFT's"], [107.7, 60.3, 1, "97% Co 3s", "DFT's"], [280.0, 435.5, 12, "99% C 1s", "DFT's"], [395.2, 601.4, 2, "100% N 1s", "DFT's"], [525.2, 793.7, 4, "100% O 1s", "DFT's"]], "BEB_cross_section_Å²": {"8 eV": 0.00151, "10 eV": 0.482, "12 eV": 1.46, "15 eV": 3.73, "20 eV": 9.48, "30 eV": 18.3, "50 eV": 25.9, "70 eV": 27.9, "100 eV": 27.8, "200 eV": 23.1, "500 eV": 14.2, "1000 eV": 8.79}, "its_peak": {"eV": 82, "Å²": 28.2}, "BEB_rate_coefficient_for_Maxwellian_electrons_m³_per_s": {"kT = 2 eV": 8.1e-16, "kT = 3 eV": 5.8e-15, "kT = 5 eV": 3.6e-14, "kT = 10 eV": 1.9e-13}, "agreement": "Its first level, at 7.97 eV, is 11% above ωB97M-V's vertical ionisation energy. Its peak is 18% above that on Hartree–Fock's levels, and its rate at kT = 3 eV is 23% above theirs."}, "in_ωB97M-V": {"dipole_moment_D": 2.33, "mean_polarisability_Å³": 22.1}, "atoms_in_ωB97X-D3(BJ)_Å": "Co 0.000 0.000 0.000; C 0.553 -1.690 -1.086; C 1.184 -1.648 0.157; Si 0.566 -2.590 1.655; C -1.307 -2.530 1.688; C 1.282 -1.836 3.206; C 1.124 -4.374 1.511; H -0.348 -2.294 -1.240; H 1.070 -1.393 -2.006; H 2.215 -1.268 0.185; H -1.746 -2.942 0.766; H -1.674 -1.498 1.809; H -1.693 -3.126 2.532; H 0.993 -2.427 4.091; H 2.384 -1.820 3.162; H 0.935 -0.804 3.359; H 0.779 -4.968 2.373; H 0.724 -4.839 0.595; H 2.222 -4.443 1.470; C -1.107 0.637 -1.300; O -1.804 1.079 -2.085; N 0.177 1.004 1.344; O 0.261 1.737 2.250", "notes_on_the_results": {"doubts": ["Hartree–Fock settled in another electronic state than DFT's, so the sum on its levels is rougher than usual.", "G₀W₀'s first level is over 10% from ωB97M-V's vertical ionisation energy, so the rates, which depend strongly on the threshold, are rougher than usual.", "In ωB97M-V, Co(vtms)(CO)(NO) is a mixture of spins (⟨S²⟩ is 1.04, against 0.00 for a pure singlet), and no energy is corrected for that.", "In ωB97M-V, Co(vtms)(CO)(NO)⁺ at the neutral's structure is a mixture of spins (⟨S²⟩ is 1.34, against 0.75 for a pure doublet), and no energy is corrected for that."]}, "run_times": ["ωB97X-D3(BJ) relaxations of a neutral species, with its vibrations, and its single points in four functionals and with spin–orbit coupling, and its ions at that structure, its Hartree–Fock orbitals and its dipole in small fields, in PySCF (23 atoms): 3,984 s on 16 vCPUs (Intel Xeon).", "ωB97X-D3(BJ) single points of a neutral and its cation, with the neutral's Hartree–Fock orbitals and G0W0 levels, in PySCF (23 atoms): 881 s on 16 vCPUs (AMD EPYC)."]}